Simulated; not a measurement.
{"formula": "Sr2GaVO6", "space_group": "Fm-3m", "property": "effective masses", "method": {"name": "r²SCAN without spin–orbit coupling or phonons, as the bare bands' conductivity masses, averaged over each edge's carriers at 300 K", "program": "The DFT code and BoltzTraP2 26.3.1", "known_error": "In our tests against HSE06 with spin–orbit coupling, r²SCAN's mean masses were 8% off for the electrons of 12 semiconductors and 13% off for the holes of nine, which were mostly too light."}, "notes": ["The distance to the next band is the least at one k-point, among the states within 0.1 eV of the edge.", "The remaining notes are on the crystal's structure and ground state.", "The gap in r²SCAN is typically 20 to 30% too narrow, by our tests."], "values": {"electron_mass_mₑ": 1.9, "electron_density_of_states_mass_mₑ": 5.1, "effective_density_of_conduction_states_at_300_K_per_cm3": 2.9e+20, "conduction_bottom_at": "X", "distance_to_the_next_conduction_band_eV": 0.29, "hole_mass_mₑ": 1.8, "hole_density_of_states_mass_mₑ": 5.1, "effective_density_of_valence_states_at_300_K_per_cm3": 2.9e+20, "valence_top_at": "Γ", "distance_to_the_next_valence_band_eV": 0.0}, "structure": {"cell": {"a": 7.692}, "sites": [["Sr", "8c", 0.25, 0.25, 0.25], ["Ga", "4a", 0, 0, 0], ["V", "4b", 0.5, 0.5, 0.5], ["O", "24e", 0.2562, 0, 0]], "relaxed_in": "r²SCAN", "starting_structure": "a calculated one from the Open Quantum Materials Database"}, "ground_state": {"method": "r²SCAN", "program": "dft", "energy_above_hull_meV_per_atom": 94, "magnetic_order": "none"}, "notes_on_the_results": {"notes": ["Three bands meet at the valence top, to within 5 meV."]}, "run_times": {"this_property": ["r²SCAN single point with band energies, 4 runs (10 atoms, 5×5×5 k-mesh): from 5 s (bands at 1 k-point) to 11 s (bands at 151 k-points) on 4 vCPUs (AMD EPYC), summing to 34 s.", "r²SCAN single point with band energies, 2 runs (10 atoms, 5×5×5 k-mesh, bands at 320 k-points): 8 to 11 s each on 16 vCPUs (AMD EPYC).", "BoltzTraP2, band interpolation and Boltzmann transport (10 atoms, 7 bands, 293 irreducible k-points): 10 s on 4 vCPUs (AMD EPYC).", "Together these used 8.0 vCPU-minutes."]}}